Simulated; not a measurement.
{"formula": "Zn2Fe3CrO8", "space_group": "R-3m", "property": "effective masses", "method": {"name": "r²SCAN+U without spin–orbit coupling or phonons, as the bare bands' conductivity masses, averaged over each edge's carriers at 300 K", "program": "The DFT code and BoltzTraP2 26.3.1", "known_error": "We have no test on magnets, whose masses depend strongly on the functional and the U."}, "notes": ["A carrier's mass is the harmonic mean over directions.", "The distance to the next band is the least at one k-point, among the states within 0.1 eV of the edge.", "A density-of-states mass is that of one band with both spins which would hold as many carriers.", "The moments are held in their order, which a real crystal may have lost at 300 K. Another order, even of nearly the same energy, can halve or double a heavy mass.", "These masses can depend strongly on the U, and with the same U two codes differed by a quarter in one of our tests. Real carriers in such a crystal may hop as small polarons, which are left out.", "Coordinates of k are in the reciprocal axes of the conventional cell.", "The remaining notes are on the crystal's structure and ground state.", "In our tests on oxides, the gap in r²SCAN with a U missed measured ones by 0.5 eV on average, and was about as often too wide as too narrow.", "r²SCAN+U can choose the wrong magnetic order, or give one to a crystal that really has none."], "caution": "Some of these results are doubtful; see the notes after them.", "structure": {"cell": {"a": 5.958, "c": 14.552}, "sites": [["Zn", "6c", 0, 0, 0.3745], ["Fe", "9d", 0.5, 0, 0.5], ["Cr", "3a", 0, 0, 0], ["O", "6c", 0, 0, 0.2399], ["O", "18h", 0.1522, 0.8478, 0.0851]], "relaxed_in": "r²SCAN+U (U = 2.5 eV on Fe and 1 eV on Cr)", "starting_structure": "a calculated one from the Materials Project"}, "values": {"electron_mass_mₑ": 2.6, "electron_masses_by_direction_mₑ": {"in the ab plane": 1.8, "along c": 33}, "electron_density_of_states_mass_mₑ": 4.3, "effective_density_of_conduction_states_at_300_K_per_cm3": 2.3e+20, "conduction_bottom_at": "Γ", "distance_to_the_next_conduction_band_of_its_spin_eV": 0.0, "distance_to_the_conduction_bottom_of_the_other_spin_eV": 1.61, "hole_mass_mₑ": 3.0, "hole_masses_by_direction_mₑ": {"in the ab plane": 3.0, "along c": 3.0}, "hole_density_of_states_mass_mₑ": 4.2, "effective_density_of_valence_states_at_300_K_per_cm3": 2.1e+20, "valence_top_at": "zone-boundary point k = (0, 0.5, 1)", "distance_to_the_next_valence_band_of_its_spin_eV": 0.0, "distance_to_the_valence_top_of_the_other_spin_eV": 0.1}, "ground_state": {"method": "r²SCAN+U", "program": "dft", "energy_above_hull_meV_per_atom": 0, "magnetic_order": "ferrimagnetic"}, "notes_on_the_results": {"notes": ["Two bands of one spin meet at the conduction bottom."]}, "run_times": {"this_property": ["r²SCAN+U single point with band energies, 5 runs (14 atoms, 7×7×7 k-mesh, spin-polarised): from 11 s (bands at 44 k-points) to 31 s (bands at 320 k-points) on 16 vCPUs (AMD EPYC), summing to 1.8 min.", "BoltzTraP2, band interpolation and Boltzmann transport (14 atoms, 11 bands, 540 irreducible k-points): 10 s on 4 vCPUs (Intel Xeon).", "Together these used 30 vCPU-minutes."]}}